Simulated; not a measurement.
{"formula": "BaTe", "space_group": "Fm-3m", "property": "an insulator's quasiparticle gap, as photoemission measures it", "method": {"name": "G₀W₀, starting from the crystal as relaxed in r²SCAN+rVV10", "program": "dft", "settings": {"start": "HSE06"}, "as_run": ["G₀W₀ from HSE06, by the DFT code, on the structure that r²SCAN+rVV10 relaxed in the DFT code, with the screening's full dependence on frequency and without spin–orbit coupling or phonons."], "by_quantity": ["band gap, least direct gap: G₀W₀ from HSE06"], "in_general": "One step of many-body perturbation theory corrects a starting functional's band edges for screened exchange and correlation. Excitons, phonons and spin–orbit coupling, which usually lower absorption edges, are left out. Started from r²SCAN it averaged 0.1 eV above 24 simple solids' measured gaps, and started from HSE06 0.3, scattering by 0.2. From r²SCAN, shallow filled d levels left gaps too narrow, by 1.4 eV in CuCl and 0.5 in ZnO, probably partly because our basis is incomplete. The DFT code calculates the quasiparticle levels. Our own scripts extrapolate them in plane waves and k-points, interpolate the corrections onto the crystal's denser bands, and for heavy atoms may estimate spin–orbit coupling from its effect in r²SCAN."}, "notes": ["G₀W₀ from HSE06, by the DFT code, on the structure that r²SCAN+rVV10 relaxed in the DFT code, with the screening's full dependence on frequency and without spin–orbit coupling or phonons."], "structure": {"cell": {"a": 7.016}, "sites": [["Ba", "4a", 0, 0, 0], ["Te", "4b", 0.5, 0.5, 0.5]], "relaxed_in": "r²SCAN+rVV10", "starting_structure": "a measured one from the Crystallography Open Database"}, "values": {"band_gap_by_G₀W₀_from_HSE06_in_eV": 3.16, "least_direct_gap_by_G₀W₀_from_HSE06_in_eV": 3.59, "excess_of_the_least_direct_gap_over_the_band_gap_by_G₀W₀_from_HSE06_in_eV": 0.43}, "notes_on_the_results": {"notes": ["Band gap by G₀W₀: 3.16 eV, indirect, from Γ to X. The least direct gap is 3.59 eV, at X.", "In HSE06, G₀W₀'s two edge states lie 2.30 eV apart. With bare exact exchange in place of HSE06's exchange and correlation they would lie 7.4 eV apart, so screening takes back 4.3 eV. The quasiparticles' weights Z are 0.79 at the top and 0.82 at the bottom.", "Convergence: 64 k-points, with the screening and the empty bands cut off at 100 eV, give an unconverged 2.90 eV. Extrapolating the mesh, from 27 and 64 points, changes that by +0.04 eV. Extrapolating the basis, by runs with harder PAW files and cutoffs of up to 400 eV on a coarser mesh, from r²SCAN, and by a remainder that is fitted to higher cutoffs in small cells, changes it by +0.22 eV. The numerical error is about ±0.06 eV, mostly from the basis.", "Spin–orbit coupling narrows r²SCAN's gap by 0.26 eV."], "on_the_method": {"caveats": ["The numerical error is about ±0.06 eV, mostly from the basis."], "uncertainty_of_the_calculation": {"band gap": "0.06 eV"}}}, "run_times": {"this_calculation": ["G₀W₀@HSE06 quasiparticle energies with their ground state, 2 runs (2 atoms, 209 bands, 100 eV screening cutoff): 20 s (3×3×3 k-mesh) and 34 s (4×4×4 k-mesh) on 4 vCPUs (AMD EPYC).", "G₀W₀@r²SCAN quasiparticle energies with their ground state, 4 runs (2 atoms, 2×2×2 k-mesh): from 2 s (209 bands, 100 eV screening cutoff) to 2.1 min (1,581 bands, 400 eV screening cutoff) on 4 vCPUs (AMD EPYC), summing to 2.7 min.", "r²SCAN+rVV10 single point with band energies (2 atoms, 5×5×5 k-mesh, bands at 7 k-points): 2 s on 4 vCPUs (AMD EPYC).", "r²SCAN single point, 2 runs (2 atoms): 2 s (5×5×5 k-mesh) and 4 s (432 k-points) on 4 vCPUs.", "r²SCAN single point with band energies, 3 runs (2 atoms, 5×5×5 k-mesh): from 2 s (bands at 6 k-points) to 3 s (bands at 12 k-points) on 4 vCPUs (Intel Xeon), summing to 8 s.", "r²SCAN+SOC single point with band energies (2 atoms, 5×5×5 k-mesh, with a search for the band edges over many further k-points): 8 s on 4 vCPUs (AMD EPYC).", "Together these used 16 vCPU-minutes."]}}